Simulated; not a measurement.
{"formula": "BaZrO3", "space_group": "R-3c", "property": "effective masses", "method": {"name": "r²SCAN without spin–orbit coupling or phonons, as the bare bands' conductivity masses, averaged over each edge's carriers at 300 K", "program": "The DFT code and BoltzTraP2 26.3.1", "known_error": "In our tests against HSE06 with spin–orbit coupling, r²SCAN's mean masses were 8% off for the electrons of 12 semiconductors and 13% off for the holes of nine, which were mostly too light."}, "notes": ["A carrier's mass is the harmonic mean over directions.", "The distance to the next band is the least at one k-point, among the states within 0.1 eV of the edge.", "The calculated cell is nearly 2 copies of a smaller one. That folds the bands, so the next band can be the same one, brought from another wavevector.", "The remaining notes are on the crystal's structure and ground state.", "The gap in r²SCAN is typically 20 to 30% too narrow, by our tests."], "structure": {"cell": {"a": 5.947, "c": 14.564}, "sites": [["Ba", "6a", 0, 0, 0.25], ["Zr", "6b", 0, 0, 0], ["O", "18e", 0.4921, 0, 0.25]], "relaxed_in": "r²SCAN", "starting_structure": "a calculated one from the Open Quantum Materials Database"}, "values": {"electron_mass_mₑ": 0.56, "electron_masses_by_direction_mₑ": {"in the ab plane": 0.56, "along c": 0.55}, "electron_density_of_states_mass_mₑ": 1.5, "effective_density_of_conduction_states_at_300_K_per_cm3": 4.8e+19, "distance_to_the_next_conduction_band_eV": 0.0, "hole_mass_mₑ": 2.1, "hole_density_of_states_mass_mₑ": 7.3, "effective_density_of_valence_states_at_300_K_per_cm3": 4.9e+20, "distance_to_the_next_valence_band_eV": 0.0}, "ground_state": {"method": "r²SCAN", "program": "dft", "energy_above_hull_meV_per_atom": 0, "magnetic_order": "none"}, "notes_on_the_results": {"notes": ["Three bands meet at the conduction bottom.", "Three bands meet at the valence top.", "The remaining notes are on the crystal's structure and ground state.", "The crystal's structure is within 0.1 Å of space group Pm-3m."]}, "run_times": {"this_property": ["r²SCAN single point with band energies (10 atoms, 4×4×4 k-mesh, bands at 44 k-points): 9 s on 4 vCPUs (AMD EPYC).", "r²SCAN single point with band energies, 5 runs (10 atoms, 4×4×4 k-mesh): from 7 s (bands at 263 k-points) to 10 s (bands at 267 k-points) on 16 vCPUs (AMD EPYC), summing to 41 s.", "BoltzTraP2, band interpolation and Boltzmann transport (10 atoms, 9 bands, 803 irreducible k-points): 36 s on 4 vCPUs (Intel Xeon).", "Together these used 14 vCPU-minutes."]}}